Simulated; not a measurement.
{"formula": "K5AgBi2", "space_group": "R-3m", "property": "phonon spectrum", "method": {"name": "harmonic phonons by finite displacements in r²SCAN+rVV10", "program": "The DFT code for the forces and phonopy 4.13 for the interpolation, with our own scripts for the force constants and sums", "known_error": "In our tests of r²SCAN on insulators without moments, the highest optical frequency at Γ, without any longitudinal shift, was typically 1.3% from the measured one (91 crystals) and the entropy at 298 K 1.2% (62), with nine in ten within about 6 and 4%, but one soft polar mode was 30% too low."}, "notes": ["The force constants are from frozen waves at 4 distinct wavevectors, on a superlattice that is at least 12 Å across.", "The LO–TO splitting is from Born charges and ε∞ found by perturbation theory with r²SCAN.", "The optical frequencies at Γ are without the shift of the longitudinal modes.", "The sums over the modes are given whether or not the crystal survives to each temperature, and leave out anharmonicity and thermal expansion.", "An instability between the calculated wavevectors could be missed, as could a weak one to a uniform strain.", "The Debye temperature is that of a Debye spectrum with the same mean frequency, and can lie far from the usual one, which rests on the sound waves.", "The dispersion's lines are in the reciprocal axes of the conventional cell, and run from Γ up to the wave that doubles the primitive cell. A point with * is interpolated, which is least sure for the lowest branches, and can make a real mode imaginary. At ζ = 0 the longitudinal modes have their shift for that direction.", "Wavevectors q are in the reciprocal axes of the conventional cell.", "The vibrations are calculated without spin–orbit coupling, which can shift them with such heavy atoms.", "The remaining notes are on the crystal's structure and ground state.", "The ground state's two gaps alone don't show whether spin–orbit coupling has inverted the bands.", "With spin–orbit coupling a gap in r²SCAN+rVV10 is usually too narrow, unless the bands are inverted, so it needn't be nearer the real one than the gap without."], "caution": "Some of these results are doubtful; see the notes after them.", "structure": {"cell": {"a": 6.005, "c": 29.308}, "sites": [["K", "3a", 0, 0, 0], ["K", "6c", 0, 0, 0.1314], ["K", "6c", 0, 0, 0.2826], ["Ag", "3b", 0, 0, 0.5], ["Bi", "6c", 0, 0, 0.4067]], "relaxed_in": "r²SCAN+rVV10", "starting_structure": "a calculated one from the Alexandria database"}, "values": {"has_imaginary_modes": null, "highest_frequency_cm-1": 175, "optical_frequencies_at_gamma_cm-1": [28, 28, 46, 46, 50, 72, 72, 80, 84, 84, 84, 91, 100, 100, 102, 115, 131, 131, 131, 131, 169], "highest_longitudinal_frequency_at_gamma_cm-1": 175, "frequencies_at_zone_boundary_cm-1": {"q = (0, 0, 3/2)": [8, 8, 24, 24, 38, 50, 50, 59, 71, 71, 74, 76, 84, 84, 100, 100, 102, 106, 115, 131, 131, 131, 131, 175], "q = (1/2, 0, 1/2)": [24, 29, 36, 46, 49, 50, 53, 57, 59, 66, 66, 73, 83, 83, 93, 99, 99, 101, 114, 128, 130, 140, 140, 170], "q = (0, 1/2, 1)": [25, 33, 33, 43, 49, 51, 52, 56, 66, 67, 70, 72, 75, 83, 87, 96, 100, 109, 112, 127, 133, 135, 140, 171]}, "dispersion_cm-1": {"(ζ, 0, 0)": {"ζ = 0": [0, 0, 0, 28, 28, 46, 46, 50, 72, 75, 80, 84, 84, 91, 100, 100, 102, 104, 115, 131, 131, 131, 133, 169], "ζ = 3/8*": [21, 27, 35, 46, 49, 49, 52, 52, 60, 67, 73, 74, 81, 86, 92, 96, 99, 104, 113, 128, 131, 138, 139, 170], "ζ = 3/4*": [23, 29, 31, 38, 44, 46, 47, 53, 62, 69, 75, 78, 79, 88, 95, 100, 100, 107, 110, 128, 128, 137, 138, 172], "ζ = 9/8*": [13, 22, 26, 31, 33, 47, 50, 55, 67, 71, 75, 82, 83, 87, 96, 100, 101, 105, 113, 128, 129, 134, 134, 174], "ζ = 3/2": [25, 33, 33, 43, 49, 51, 52, 56, 66, 67, 70, 72, 75, 83, 87, 96, 100, 109, 112, 127, 133, 135, 140, 171]}, "(ζ, ζ, 0)": {"ζ = 0": [0, 0, 0, 28, 28, 46, 46, 50, 72, 75, 80, 84, 84, 91, 100, 100, 102, 104, 115, 131, 131, 131, 133, 169], "ζ = 1/6*": [16, 28, 31, 41, 46, 46, 51, 51, 61, 66, 76, 77, 84, 91, 91, 98, 99, 104, 111, 130, 131, 136, 137, 170], "ζ = 1/4*": [20, 33, 37, 46, 48, 49, 53, 55, 61, 61, 70, 74, 83, 88, 89, 94, 99, 107, 110, 132, 133, 137, 138, 170], "ζ = 1/3*": [22, 33, 45, 47, 47, 48, 51, 57, 60, 62, 67, 71, 84, 84, 89, 93, 102, 107, 108, 133, 134, 134, 140, 170], "ζ = 1/2": [25, 33, 33, 43, 49, 51, 52, 56, 66, 67, 70, 72, 75, 83, 87, 96, 100, 109, 112, 127, 133, 135, 140, 171]}, "(0, 0, ζ)": {"ζ = 0": [0, 0, 0, 28, 28, 46, 46, 69, 72, 72, 80, 84, 84, 85, 91, 100, 100, 102, 117, 131, 131, 131, 131, 175], "ζ = 3/8*": [3, 3, 14, 28, 28, 46, 46, 66, 72, 72, 81, 84, 84, 84, 92, 100, 100, 103, 117, 131, 131, 131, 131, 175], "ζ = 3/4*": [6, 6, 26, 26, 26, 48, 48, 62, 72, 72, 77, 84, 84, 84, 95, 100, 100, 104, 116, 131, 131, 131, 131, 175], "ζ = 9/8*": [7, 7, 24, 24, 35, 49, 49, 60, 72, 72, 74, 80, 84, 84, 99, 100, 100, 106, 116, 131, 131, 131, 131, 175], "ζ = 3/2": [8, 8, 24, 24, 38, 50, 50, 59, 71, 71, 74, 76, 84, 84, 100, 100, 102, 106, 115, 131, 131, 131, 131, 175]}}, "density_of_states": {"bin_width_cm-1": 10, "percent_of_modes": [0, 1, 6, 6, 12, 9, 8, 9, 8, 9, 8, 3, 4, 11, 1, 0, 1, 3]}, "mean_frequency_cm-1": 82, "mean_frequency_by_element_cm-1": {"K": 92, "Ag": 81, "Bi": 58}, "debye_temperature_of_the_mean_frequency_K": 158, "widest_gap_cm-1": 28, "branch_groups": [{"branches": 19, "range_cm-1": [0, 117], "kinetic_energy_percent": {"K": 59, "Bi": 29, "Ag": 12}}, {"branches": 4, "range_cm-1": [127, 141], "kinetic_energy_percent": {"K": 95}}, {"branches": 1, "range_cm-1": [169, 175], "kinetic_energy_percent": {"Ag": 76, "Bi": 23}}], "zero_point_energy_meV_per_atom": 15.3, "vibrational_free_energy_meV_per_atom": {"50 K": 13, "100 K": 3, "200 K": -33, "298 K": -81, "600 K": -272, "1000 K": -585}, "vibrational_entropy_J_per_K_mol_atoms": {"50 K": 12.3, "100 K": 25.6, "200 K": 41.7, "298 K": 51.4, "600 K": 68.7, "1000 K": 81.4}, "isochoric_heat_capacity_J_per_K_mol_atoms": {"50 K": 16.0, "100 K": 21.8, "200 K": 24.1, "298 K": 24.5, "600 K": 24.8, "1000 K": 24.9}, "isochoric_specific_heat_at_298_K_J_per_g_K": 0.272, "mean_on_site_force_constant_N_per_m": {"K": 22, "Ag": 60, "Bi": 58}, "rms_displacement_along_one_axis_at_298_K_Å": null, "rms_displacement_along_one_axis_at_0_K_Å": null, "rms_displacement_by_axis_at_298_K_Å": null}, "ground_state": {"method": "r²SCAN+rVV10", "program": "dft", "energy_above_hull_meV_per_atom": 1, "magnetic_order": "none"}, "notes_on_the_results": {"notes": ["The zone's boundary is listed only where a wave doubles the cell. The softest mode there has 75% of its kinetic energy on Bi and 25% on K, and moves the atoms mostly perpendicular to c.", "A mode at Γ or on the zone's boundary is too soft, beside the calculation's noise, to be sure of its frequency or that it's real, so the displacements are unsettled and may be far off, and the sums at 50 to 200 K are less sure than the rest.", "The remaining notes are on the crystal's structure and ground state.", "At its size, the gap in r²SCAN+rVV10 is typically 20 to 40% too narrow, by our tests, and can be under half the real one."]}, "run_times": {"this_property": ["r²SCAN+rVV10 single point (8 atoms, 256 k-points): 33 s on 4 vCPUs (Intel Xeon).", "r²SCAN+rVV10 single point, 33 runs: from 21 s to 86 s (both of those: 16 atoms, 128 k-points) on 16 vCPUs, summing to 27 min.", "r²SCAN DFPT permittivity and Born charges with their ground state (8 atoms, 108 k-points, further k-points of its own for the field's response): 61 s on 16 vCPUs (Intel Xeon).", "phonopy, phonon spectrum and thermal properties from given force constants (8 atoms): 1 s on 4 vCPUs (AMD EPYC).", "phonopy, phonon density of states from given force constants (8 atoms): 1 s on 4 vCPUs (AMD EPYC).", "phonopy, phonon dispersion from given force constants (8 atoms): 1 s on 4 vCPUs (AMD EPYC).", "Together these used 7.6 vCPU-hours."]}}